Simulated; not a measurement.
{"formula": "Li2SO4·H2O", "space_group": "P2_1", "property": "the gap, split-off energies, and Rashba and valley splittings of an insulator", "method": {"name": "a study of the band edges with spin–orbit coupling, starting from the crystal as relaxed in r²SCAN", "program": "dft", "settings": {"functional": "r2SCAN"}, "run_in": "r²SCAN with spin–orbit coupling", "as_run": ["The DFT code calculated the crystal again in r²SCAN with spin–orbit coupling, self-consistently and with no atom moved."], "in_general": "The DFT code finds the band edges self-consistently with spin–orbit coupling, on the ground state's structure. A Rashba or other linear coefficient is half the slope at which the spins' branches part, from where time reversal joins them. In r²SCAN, split-off energies lie typically 5% under the measurements in Carrier and Wei (arXiv:cond-mat/0403409). One giant Rashba splitting matches Sakano's photoemission (arXiv:1205.3005). The gaps are too narrow. The DFT code gives the levels and spins. Our own scripts take their differences and slopes, and take the crystal field out of a split-off energy by Hopfield's model."}, "notes": ["The DFT code calculated the crystal again in r²SCAN with spin–orbit coupling, self-consistently and with no atom moved."], "structure": {"cell": {"a": 5.457, "b": 4.82, "c": 8.134, "beta": 107.05}, "sites": [["Li", "2a", 0.0593, 0, 0.3953], ["Li", "2a", 0.1959, 0.5099, 0.0068], ["H", "2a", 0.4719, 0.8927, 0.3149], ["H", "2a", 0.4931, 0.6348, 0.5485], ["S", "2a", 0.209, 0.0122, 0.7919], ["O", "2a", 0.0645, 0.124, 0.621], ["O", "2a", 0.1028, 0.1331, 0.9244], ["O", "2a", 0.1764, 0.7065, 0.79], ["O", "2a", 0.4138, 0.9645, 0.4088], ["O", "2a", 0.4811, 0.0869, 0.8287]], "relaxed_in": "r²SCAN", "starting_structure": "a measured one from the Crystallography Open Database"}, "values": {"band_gap_with_spin–orbit_coupling_in_r²SCAN_in_eV": 6.48, "split-off_energy_of_the_valence_edge_in_r²SCAN_in_eV": null, "spin_splitting_at_the_valence_edge_in_r²SCAN_in_meV": 0, "linear_coefficient_of_the_valence_edge's_spin_splitting_in_r²SCAN_in_eV_Å": 0.01, "share_of_Rashba's_pattern_in_the_valence_edge's_spins_in_r²SCAN_in_%": 0, "share_of_the_valence_edge's_spins_on_one_axis_in_r²SCAN_in_%": null, "overall_share_of_the_valence_edge's_spins_on_one_axis_in_r²SCAN_in_%": null, "split-off_energy_of_the_conduction_edge_in_r²SCAN_in_eV": null, "spin_splitting_at_the_conduction_edge_in_r²SCAN_in_meV": 0, "linear_coefficient_of_the_conduction_edge's_spin_splitting_in_r²SCAN_in_eV_Å": 0.0, "share_of_Rashba's_pattern_in_the_conduction_edge's_spins_in_r²SCAN_in_%": 0, "share_of_the_conduction_edge's_spins_on_one_axis_in_r²SCAN_in_%": null, "overall_share_of_the_conduction_edge's_spins_on_one_axis_in_r²SCAN_in_%": null, "valley_splitting_of_the_valence_edge_in_r²SCAN_in_meV": 0}, "notes_on_the_results": {"notes": ["Band gap with the coupling: 6.48 eV, direct, at Γ, against 6.48 eV without it.", "Without the coupling, neither edge is a threefold level that lies clear of the other bands, so no split-off energy is given.", "Spins at the valence edge: the band's two branches lie within 1 meV of each other. Near Γ they have no splitting that is linear in k, or one with a coefficient under 0.05 eV Å.", "Spins at the conduction edge: the band's two branches lie within 1 meV of each other. Near Γ they have no splitting that is linear in k, or one with a coefficient under 0.05 eV Å."]}, "run_times": {"this_calculation": ["r²SCAN+SOC single point with band energies (20 atoms, 48 k-points, with a search for the band edges over many further k-points): 1.8 min on 16 vCPUs (AMD EPYC)."]}}